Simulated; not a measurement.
{"formula": "BiFeO3", "space_group": "R3c", "property": "relaxed structure and ground state", "method": {"name": "r²SCAN+U (U = 2.5 eV on Fe)", "program": "dft", "spin_orbit_shift_from": {"band gap": "r²SCAN+U+SOC", "formation energy": "r²SCAN+U+SOC"}, "in_general": "The crystal is relaxed with density functional theory in a plane-wave PAW code, using r²SCAN+U, with spin. That is r²SCAN, a meta-GGA functional, with Dudarev's U of 1.4 eV on Ti, 1 eV on V, 1 eV on Cr, 1.7 eV on Mn, 2.5 eV on Fe, 2.3 eV on Co, 2.4 eV on Ni, 2.7 eV on Mo and 3 eV on W. DFT starts from a learned potential's guess (PET-MAD or PET-OMat) where that lies near the starting structure, and from the starting structure too where the guess goes far. A few collinear magnetic orders are tried wherever a moment survives, and the relaxation keeps the starting symmetry unless such an order, or an order of the orbitals, lowers it. All this is at 0 K, for perfectly ordered crystals, without zero-point energy, spin–orbit coupling or long-range dispersion forces. Each U acts on the metal's d orbitals, made orthogonal to its neighbours' orbitals. Shinagawa et al. fitted the values to oxides' enthalpies and cathodes' voltages (2026, arXiv:2611.35542), and we refitted V's and Fe's to measured enthalpies, since theirs act on other orbitals and are too strong on these. With a U the d electrons can settle in several states, so the DFT code searches for the lowest within the cell. Where its orbitals have less symmetry than the crystal, the atoms are free to follow. Bonding puts some charge into orbitals that are formally empty, most often under 0.4 of an electron for each orbital and spin, but up to about 0.75 in those that point at the anions around trivalent or tetravalent Mn or Ni. So a d shell's printed occupations add up to more than its ion's count, by about 0.3 for a divalent ion in an oxide, 1 for a trivalent one, 2 for a tetravalent one, and 2 to 4.5 where it is formally empty.", "caveats": ["The reference energies of O₂, F₂, Cl₂ and each metal with a U, and most values of U, were fitted to measured formation enthalpies, which may have included this crystal's.", "Iron's U was chosen here to suit measured enthalpies, one measured voltage and the measured band gap of Fe₂O₃."]}, "structure": {"cell": {"a": 5.587, "c": 13.907}, "sites": [["Bi", "6a", 0, 0, 0], ["Fe", "6a", 0, 0, 0.2207], ["O", "18b", 0.1094, 0.352, 0.2853]], "relaxed_in": "r²SCAN+U (U = 2.5 eV on Fe)", "starting_structure": "a measured one from the Crystallography Open Database", "before_relaxation": {"space_group": "R3c", "cell": {"a": 5.579, "c": 13.869}, "sites": [["Bi", "6a", 0, 0, 0], ["Fe", "6a", 0, 0, 0.2202], ["O", "18b", 0.1136, 0.3514, 0.2852]]}}, "values": {"volume_Å3_per_atom": 12.53, "density_g_per_cm3": 8.29, "formation_energy_eV_per_atom": -1.534, "band_gap_eV": 2.58, "least_direct_gap_eV": 2.69, "formation_energy_with_spin_orbit_eV_per_atom": -1.44, "band_gap_with_spin_orbit_eV": 2.5, "magnetic_order": "antiferromagnetic", "net_spin_moment_μB_per_formula_unit": 0.0, "largest_atomic_spin_moment_μB": 3.9}, "measured": ["Measured at 298 K: a = 5.579 Å and c = 13.869 Å (Palewicz et al., Acta Crystallographica B, 2007; COD 2102909). The relaxed volume is 0.6% larger. In the measured cell, the relaxed fractional coordinates put every atom within 0.03 Å of its measured place."], "notes_on_the_results": {"notes": ["Relaxed BiFeO₃: space group R3c, 10 atoms in the primitive cell, 12.53 Å³ per atom, 8.29 g/cm³", "Neighbours: Bi has 6 O (3 at 2.28 and 3 at 2.51 Å). Fe has 6 O (3 at 1.96 and 3 at 2.11 Å) [FeO₆ octahedron, angles 80 to 101°]. O has 2 Fe at 1.96 and 2.11 Å and 2 Bi at 2.28 and 2.51 Å. The shortest Bi–Fe distance is 3.07 Å, Bi–Bi 3.97 Å and Fe–Fe 3.97 Å.", "Formation energy: −1.534 eV per atom, from rhombohedral Bi (space group R-3m), Fe's fitted energy and O₂'s fitted energy.", "Magnetism: antiferromagnetic, with no net moment. Spins are opposed in all of the Fe–Fe pairs at 3.97 Å and in none at 5.59 Å. The spins form alternating (001) layers, 2.3 Å apart. The pairs that O bridges at over 140° are Fe–O–Fe at 3.97 Å (154°), all opposed. The moments within atomic spheres, whose radii are about 0.4 of each atom's shortest bond and so grow with it, are Fe ±3.90, O ±0.05 μB.", "This is the lowest state found from seven collinear starts. On the structure relaxed from parallel spins, rougher runs with fewer k-points give the states these energies in meV per Fe, by the share of Fe–Fe pairs that are opposed: this order (all at 3.99 Å and none at 5.60 Å), −200; 2/3 at 3.99 Å and 2/3 at 5.60 Å, −142; half at 3.99 Å and 2/3 at 5.60 Å, −110; half at 3.99 Å and none at 5.60 Å, −107; parallel, 0. With each relaxed and with the full k-points, this state lies 210 meV per Fe below parallel spins. The list leaves out further states, from −75 up.", "Occupations of the d shells' natural orbitals, out of 1 for each spin, with U = 2.5 eV on Fe: Fe, majority 1.00 × 3, 0.99 × 2 and minority 0.26 × 2, 0.10 × 3.", "Band gap (r²SCAN+U): 2.58 eV, indirect, from a point near k = (0.14, 0.17, 0.75) to the zone-boundary point k = (0, 0, 1.5). The least direct gap is 2.69 eV, at the zone-boundary point k = (0, 0, 1.5). Here k is in the reciprocal axes of the conventional cell.", "Band gap in r²SCAN+U, with spin–orbit coupling: 2.50 eV, against 2.58 eV without it.", "Spin moments in μB with the coupling (and without it, on the same k-mesh), started from the ground state's own along c: Fe 3.89 (3.90). Orbital moments aren't counted.", "In r²SCAN+U the coupling raises the formation energy by 0.094 eV per atom, to −1.440."]}, "run_times": {"this_calculation": ["r²SCAN+U single point, 10 runs: from 5 s (10 atoms, 4×4×4 k-mesh, light settings) to 27 s (10 atoms, 7×7×7 k-mesh, spin-polarised) on 4 vCPUs (Intel Xeon), summing to 2.1 min.", "r²SCAN+U single point, 2 runs (spin-polarised): 8 s (20 atoms, 32 k-points, light settings) and 14 s (10 atoms, 7×7×7 k-mesh) on 16 vCPUs (Intel Xeon).", "r²SCAN+U relaxation, 2 runs (10 atoms, 4×4×4 k-mesh, spin-polarised, 7 steps): 19 to 20 s each on 4 vCPUs (Intel Xeon).", "r²SCAN+U single point with band energies, 3 runs (10 atoms, 7×7×7 k-mesh, spin-polarised): from 11 s (bands at 57 k-points) to 19 s (bands at 97 k-points) on 16 vCPUs (Intel Xeon), summing to 48 s.", "r²SCAN+U+SOC single point with band energies (10 atoms, 4×4×4 k-mesh, bands at 15 k-points): 44 s on 16 vCPUs (Intel Xeon).", "Together these used 41 vCPU-minutes."]}}